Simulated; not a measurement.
{"material": "RhGe", "space_group": "Pnma (62)", "method": "Plane-wave PAW DFT in our DFT code, on a perfect, fully ordered crystal, which may really be disordered, or stable only at another pressure or temperature. The main method, r²SCAN, relaxed it at 0 K within its space group, and searched its primitive cell for a lower electronic or magnetic state. Its Fermi surface is in r²SCAN, PBEsol, LAK (the meta-GGA of Lebeda, Aschebrock and Kümmel), HSE06 and r²SCAN with spin–orbit coupling, all from that structure and any moments, with no further search. Spin–orbit coupling is left out unless it's named. The interpolated bands were cut into sheets at a row of energies, for a thermal mean at 295 K, and Chambers's formula was summed over the electrons' semiclassical orbits on them, without magnetic breakdown. Except in any section on phonons, the scattering isn't calculated. Every state is assumed to have either the same mean free path λ or the same relaxation time, whose size then cancels from the weak-field Hall coefficient. In r²SCAN with spin–orbit coupling the sheets are the program's coarser ones, since the run with the usual ones failed. The Hall tensors for assumed scattering in r²SCAN with spin–orbit coupling, at 295 K, and any bands' parts of them, come instead from further runs, in which our own code summed the weak-field limit of Chambers's formula over the sheets' triangles, with no orbits. Those sheets were cut at the usual accuracy, though in r²SCAN with spin–orbit coupling without the program's optional refinement.", "definitions": "The Hall tensor R is that of E = (R B) × J, and is negative for electrons. Its mean is a third of its trace. The Hall density is 1/|eR|, from that mean, and counts the carriers only for a single round pocket. ρλ is the resistivity times an equal path, and its mean is that of the mean conductivity. The Hall mobility is the size of the mean R over the mean resistivity, so in an anisotropic metal it mixes directions. It's left out where the anisotropy is extreme, or puts it above the mobility for every choice of axes. The ballistic conductance is per area of the named plane. x lies along a, y in the plane of a and b, and z at right angles to both.", "tests": "Our tests, as shares of a Hall tensor's largest component (or of 0.5e-10 m³/C, if that is more), for assumed scattering: in the main method, finer meshes and sheets moved about 4,000 metals' tensors at 0 K by a median 0.3%, about one in 100 by over 10%, and the worst by 56%. Our own sum over the triangles stands in for the orbits where the usual sheets failed, where ρλ differs over tenfold between directions, or where the tensors at 0 and 295 K lie very far apart. In PBEsol, VASP with BoltzTraP2 repeated 131 cells of up to 8 atoms within a median 2.5% for equal paths and 5% for equal times, though a tenth were over about 20% off, and the worst 73%. The finer settings moved the mean transverse magnetoresistance at 100 T nm by a median 0.3% of itself and up to 20%, where it's over 0.001%. HSE06's k-mesh is twice as coarse as the others', and neither it nor the phonons' meshes were tested.", "lab_check": "Our Hall coefficients missed their lab check, which was fixed beforehand for equal paths. In 15 nonmagnetic compounds at room temperature, two of them silicides and none an aluminide, the main method's differed from the measured ones by a median 59%, with one sign wrong, and 5 of 14 elements' signs were wrong too. For equal times the compounds' differed by 57%, with no sign wrong. With the phonons' own scattering they differed by 39%, with no sign wrong, in the 14 that gave a value. Most of the measurements are of films or were read off figures, and three doubtful ones were left out. Other studies of three of our worst misses, which we looked for only afterwards, differ from those used by up to tenfold and lie nearer to ours, so these figures may overstate our errors up to twofold.", "series": ["The Ge–Rh system: Hall coefficients", "Crystals in Pnma with 4 Ge and 4 X in the primitive cell: Hall coefficients", "Crystals in Pnma with 4 Rh and 4 X in the primitive cell: Hall coefficients"], "doubts": ["Some of these results are doubtful; see the notes after them."], "with_the_phonons'_scattering": {"method": "The linearised Boltzmann equation was solved at 295 K, at each functional's own 0 K lattice and without spin–orbit coupling, with harmonic phonons and their couplings from density-functional perturbation theory. It leaves out thermal expansion, anharmonicity, defects and all other scattering. The mean free path is ρλ over the resistivity, averaged over three axes.", "by_method": {"r²SCAN": {"Hall_coefficient_1e-10_m3_C": {"field along a": 4.21, "field along b": 2.55, "field along c": 4.8, "mean": 3.85}, "resistivity_uohm_cm": {"along a": 117.0, "along b": 21.7, "along c": 65.9, "mean": 43.0}, "mean_free_path_nm": 3.05, "Hall_mobility_cm2_V_s": 9.0, "cell_lengths_A": [5.657, 3.324, 6.424]}}, "the_resistivity's_lab_check": "This method missed its lab check. At room temperature the main method differed from the measured phonon-limited resistivities of 10 compounds by a factor of 1.6 on average (7 too low). Studies of one compound can differ by 70%. It differed from 16 less certain values, most of which include defects' resistance, by a factor of 1.9 on average (15 too low)."}, "Hall_coefficient_at_295_K_for_assumed_scattering_1e-10_m3_C": {"r²SCAN": {"equal_mean_free_paths": {"field along a": 4.19, "field along b": -1.74, "field along c": 4.68, "mean": 2.38}, "equal_relaxation_times": {"field along a": 3.22, "field along b": -1.36, "field along c": 3.33, "mean": 1.73}}, "PBEsol": {"equal_mean_free_paths": {"field along a": 4.46, "field along b": -1.95, "field along c": 4.85, "mean": 2.45}, "equal_relaxation_times": {"field along a": 3.51, "field along b": -1.27, "field along c": 3.52, "mean": 1.92}}, "LAK": {"equal_mean_free_paths": {"field along a": 4.05, "field along b": -0.981, "field along c": 4.73, "mean": 2.6}, "equal_relaxation_times": {"field along a": 3.14, "field along b": -1.09, "field along c": 3.31, "mean": 1.79}}, "HSE06": {"equal_mean_free_paths": {"field along a": 3.98, "field along b": -1.01, "field along c": 4.72, "mean": 2.56}, "equal_relaxation_times": {"field along a": 2.97, "field along b": -1.2, "field along c": 3.28, "mean": 1.68}}, "r²SCAN with spin–orbit coupling": {"equal_mean_free_paths": {"field along a": 4.21, "field along b": -2.02, "field along c": 4.79, "mean": 2.33}, "equal_relaxation_times": {"field along a": 3.27, "field along b": -1.63, "field along c": 3.35, "mean": 1.66}}}, "its_mean_for_equal_paths": {"sign": "All 5 methods with a value have it positive, though they share that assumption.", "range_across_methods_1e-10_m3_C": 0.27, "as_percent_of_their_mean_size": 11.0}, "from_that_mean": {"r²SCAN": {"sign": "as of holes", "Hall_density_1e22_per_cm3": 2.62, "Hall_density_per_atom": 0.396, "Hall_mobility_for_each_nm_of_path_cm2_V_s": 1.7}, "PBEsol": {"sign": "as of holes", "Hall_density_1e22_per_cm3": 2.55, "Hall_density_per_atom": 0.384, "Hall_mobility_for_each_nm_of_path_cm2_V_s": 1.74}, "LAK": {"sign": "as of holes", "Hall_density_1e22_per_cm3": 2.4, "Hall_density_per_atom": 0.363, "Hall_mobility_for_each_nm_of_path_cm2_V_s": 1.85}, "HSE06": {"sign": "as of holes", "Hall_density_1e22_per_cm3": 2.44, "Hall_density_per_atom": 0.368, "Hall_mobility_for_each_nm_of_path_cm2_V_s": 1.82}, "r²SCAN with spin–orbit coupling": {"sign": "as of holes", "Hall_density_1e22_per_cm3": 2.68, "Hall_density_per_atom": 0.405, "Hall_mobility_for_each_nm_of_path_cm2_V_s": 1.64}}, "by_band_in_r²SCAN_for_equal_paths": {"about": "The bands near the Fermi level, upwards in energy, but for those with next to no part. Two that a screw axis sticks together on a face of the zone count as one.", "bands": [{"percent_of_the_conductivity": 57.6, "part_of_the_mean_Hall_coefficient_1e-10_m3_C": 2.7}, {"percent_of_the_conductivity": 42.4, "part_of_the_mean_Hall_coefficient_1e-10_m3_C": -0.324}]}, "magnetoresistance": {"about": "The rise of the resistivity in a field, in % and to no finer than 0.001, for equal paths. It depends only on the field times the path. A mean is over fields and currents along x, y and z. These values have no lab check.", "transverse_mean": {"r²SCAN": {"100 T nm": 1.2, "1000 T nm": 37.0}, "PBEsol": {"100 T nm": 1.2, "1000 T nm": 37.0}, "LAK": {"100 T nm": 1.2, "1000 T nm": 37.0}, "HSE06": {"100 T nm": 1.4, "1000 T nm": 38.0}, "r²SCAN with spin–orbit coupling": {"100 T nm": 1.8, "1000 T nm": 50.0}}, "longitudinal_mean": {"r²SCAN": {"100 T nm": 0.83, "1000 T nm": 29.0}, "PBEsol": {"100 T nm": 0.83, "1000 T nm": 29.0}, "LAK": {"100 T nm": 0.84, "1000 T nm": 29.0}, "HSE06": {"100 T nm": 1.1, "1000 T nm": 32.0}, "r²SCAN with spin–orbit coupling": {"100 T nm": 0.77, "1000 T nm": 25.0}}, "in_r²SCAN_at_100_T_nm": {"field along x": {"current along x": 1.3, "current along y": 0.41, "current along z": 3.5}, "field along y": {"current along x": 0.89, "current along y": 0.17, "current along z": 1.2}, "field along z": {"current along x": 1.2, "current along y": 0.19, "current along z": 0.99}}}, "Fermi_surface": {"r²SCAN": {"rho_lambda_1e-16_ohm_m2": {"along a": 32.7, "along b": 7.73, "along c": 18.5, "mean": 14.0}, "mean_speed_1e5_m_s": 4.81, "ballistic_conductance_1e15_S_m2": {"(001)": 0.441, "(100)": 0.312, "(010)": 0.775, "(110)": 0.69, "(101)": 0.359, "(011)": 0.715, "(111)": 0.656}}, "PBEsol": {"rho_lambda_1e-16_ohm_m2": {"along a": 33.3, "along b": 7.78, "along c": 18.6, "mean": 14.1}, "mean_speed_1e5_m_s": 4.5, "ballistic_conductance_1e15_S_m2": {"(001)": 0.439, "(100)": 0.306, "(010)": 0.769, "(110)": 0.685, "(101)": 0.357, "(011)": 0.709, "(111)": 0.651}}, "LAK": {"rho_lambda_1e-16_ohm_m2": {"along a": 33.2, "along b": 7.73, "along c": 18.5, "mean": 14.1}, "mean_speed_1e5_m_s": 4.9, "ballistic_conductance_1e15_S_m2": {"(001)": 0.438, "(100)": 0.31, "(010)": 0.775, "(110)": 0.688, "(101)": 0.356, "(011)": 0.715, "(111)": 0.654}}, "HSE06": {"rho_lambda_1e-16_ohm_m2": {"along a": 34.3, "along b": 7.68, "along c": 18.4, "mean": 14.0}, "mean_speed_1e5_m_s": 5.93, "ballistic_conductance_1e15_S_m2": {"(001)": 0.44, "(100)": 0.306, "(010)": 0.78, "(110)": 0.692, "(101)": 0.354, "(011)": 0.718, "(111)": 0.656}}, "r²SCAN with spin–orbit coupling": {"rho_lambda_1e-16_ohm_m2": {"along a": 33.2, "along b": 7.72, "along c": 19.1, "mean": 14.2}, "mean_speed_1e5_m_s": 4.67, "ballistic_conductance_1e15_S_m2": {"(001)": 0.428, "(100)": 0.306, "(010)": 0.773, "(110)": 0.687, "(101)": 0.353, "(011)": 0.712, "(111)": 0.652}}}, "at_0_K": {"Hall_coefficient_1e-10_m3_C": {"r²SCAN": {"equal_mean_free_paths": {"field along a": 3.76, "field along b": -2.38, "field along c": 4.52, "mean": 1.97}, "equal_relaxation_times": {"field along a": 3.03, "field along b": -1.65, "field along c": 3.29, "mean": 1.56}}}, "largest_change_of_a_component_with_finer_meshes_and_sheets_in_r²SCAN": {"equal_mean_free_paths": {"1e-10_m3_C": 0.003, "percent_of_the_largest_component": 0.1}, "equal_relaxation_times": {"1e-10_m3_C": 0.004, "percent_of_the_largest_component": 0.1}}}, "copper_calculated_likewise": {"Hall_coefficient_at_295_K_1e-10_m3_C": {"with_the_phonons'_scattering": {"r²SCAN": -0.399, "PBEsol": -0.389, "RPBE": -0.477}, "equal_mean_free_paths": {"r²SCAN": -0.357, "PBEsol": -0.358, "LAK": -0.35, "HSE06": -0.375}, "equal_relaxation_times": {"r²SCAN": -0.452, "PBEsol": -0.453, "LAK": -0.444, "HSE06": -0.472}}, "transverse_magnetoresistance_at_100_T_nm_percent": {"r²SCAN": 0.027, "PBEsol": 0.027, "LAK": 0.027, "HSE06": 0.028}}, "structure_in_r²SCAN": {"conventional_cell": {"lengths_A": [5.6571, 3.3239, 6.4236], "angles_deg": [90.0, 90.0, 90.0]}, "primitive_vectors_A": [[5.6571, 0.0, 0.0], [0.0, 3.3239, 0.0], [0.0, 0.0, 6.4236]], "fractional_sites": [["Rh", 0.0045, 0.25, 0.2038], ["Rh", 0.4955, 0.75, 0.7038], ["Rh", 0.9955, 0.75, 0.7962], ["Rh", 0.5045, 0.25, 0.2962], ["Ge", 0.1924, 0.25, 0.5658], ["Ge", 0.3076, 0.75, 0.0658], ["Ge", 0.8076, 0.75, 0.4342], ["Ge", 0.6924, 0.25, 0.9342]]}, "notes_on_the_results": {"doubts": ["For a field along at least one axis, the Hall coefficient's sign depends on the scattering.", "In r²SCAN its ρλ differs 4.2-fold between directions, so a polycrystal's Hall coefficient can lie far from this mean."]}, "run_times": ["r²SCAN relaxation of the crystal, with a search for lower electronic states, in our DFT code (8 atoms): 266 s on 32 vCPUs (Intel Xeon).", "r²SCAN Fermi sheets at 295 K, with their orbits in a magnetic field, in our DFT code (8 atoms): 565 s on 16 vCPUs (Intel Xeon).", "r²SCAN Fermi sheets at 0 K, with their orbits in a magnetic field, in our DFT code, 2 runs (8 atoms): 41 to 89 s each on 16 vCPUs (Intel Xeon).", "PBEsol Fermi sheets at 295 K, with their orbits in a magnetic field, in our DFT code (8 atoms): 188 s on 16 vCPUs (AMD EPYC).", "LAK Fermi sheets at 295 K, with their orbits in a magnetic field, in our DFT code (8 atoms): 270 s on 16 vCPUs (Intel Xeon).", "HSE06 Fermi sheets at 295 K, with their orbits in a magnetic field, in our DFT code (8 atoms): 234 s on 16 vCPUs (Intel Xeon).", "r²SCAN with spin–orbit coupling Fermi sheets at 295 K, with their orbits in a magnetic field, in our DFT code, in which at least one calculation stopped for want of memory: 306 s on 16 vCPUs (AMD EPYC 9755).", "r²SCAN with spin–orbit coupling Fermi sheets at 295 K, with their orbits in a magnetic field, in our DFT code (8 atoms): 96 s on 16 vCPUs (Intel Xeon).", "r²SCAN phonons and their Hall coefficient, in our DFT code (8 atoms): 2,139 s on 32 vCPUs (AMD EPYC).", "r²SCAN with spin–orbit coupling Fermi sheets at 295 K, for the sum over their triangles, in our DFT code (8 atoms): 105 s on 16 vCPUs (Intel Xeon)."]}